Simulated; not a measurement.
{"formula": "Rb2Tl3InBr6", "space_group": "C2/m", "property": "effective masses", "method": {"name": "r²SCAN+rVV10 without spin–orbit coupling or phonons, as the bare bands' conductivity masses, averaged over each edge's carriers at 300 K", "program": "The DFT code and BoltzTraP2 26.3.1", "known_error": "In our tests against HSE06 with spin–orbit coupling, r²SCAN's mean masses were 8% off for the electrons of 12 semiconductors and 13% off for the holes of nine, which were mostly too light."}, "notes": ["A carrier's mass is the harmonic mean over directions.", "The distance to the next band is the least at one k-point, among the states within 0.1 eV of the edge.", "Spin–orbit coupling on its heavy atoms can change the masses markedly.", "Coordinates of k are in the reciprocal axes of the conventional cell.", "The remaining notes are on the crystal's structure and ground state.", "Without spin–orbit coupling, the gap in r²SCAN+rVV10 of a halide of Tl or Pb is typically about 10% too narrow.", "With spin–orbit coupling a gap in r²SCAN+rVV10 is usually too narrow, so it needn't be nearer the real one than the gap without."], "structure": {"cell": {"a": 20.576, "b": 4.722, "c": 9.442, "beta": 103.38}, "sites": [["Rb", "4i", 0.3349, 0, 0.1698], ["Tl", "2a", 0, 0, 0], ["Tl", "4i", 0.3322, 0, 0.6663], ["In", "2c", 0, 0, 0.5], ["Br", "4i", 0.1644, 0, 0.5763], ["Br", "4i", 0.1653, 0, 0.0861], ["Br", "4i", 0.4971, 0, 0.7469]], "relaxed_in": "r²SCAN+rVV10", "starting_structure": "a calculated one from the Alexandria database"}, "values": {"electron_mass_mₑ": 0.45, "electron_masses_by_direction_mₑ": {"along b": 0.32, "along c": 0.32, "normal to the bc plane": 2.9}, "electron_density_of_states_mass_mₑ": 0.92, "effective_density_of_conduction_states_at_300_K_per_cm3": 2.2e+19, "conduction_bottom_at": "zone-boundary point k = (1, 0, 0)", "distance_to_the_next_conduction_band_eV": 0.44, "hole_mass_mₑ": 0.67, "hole_masses_by_direction_mₑ": {"along c": 0.44, "along b": 0.45, "normal to the bc plane": 41}, "hole_density_of_states_mass_mₑ": 1.6, "effective_density_of_valence_states_at_300_K_per_cm3": 5.1e+19, "valence_top_at": "near k = (0, 0.5, 0)", "distance_to_the_next_valence_band_eV": 0.91}, "ground_state": {"method": "r²SCAN+rVV10", "program": "dft", "energy_above_hull_meV_per_atom": 38, "magnetic_order": "none"}, "run_times": {"this_property": ["r²SCAN+rVV10 single point with band energies, 6 runs (12 atoms, 24 k-points): from 5 s (bands at 40 k-points) to 25 s (bands at 320 k-points) on 16 vCPUs (AMD EPYC), summing to 82 s.", "BoltzTraP2, band interpolation and Boltzmann transport (12 atoms, 3 bands, 789 irreducible k-points): 21 s on 4 vCPUs (Intel Xeon).", "Together these used 23 vCPU-minutes."]}}